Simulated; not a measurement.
{"formula": "Bi4CrS7", "space_group": "C2/m", "property": "infrared spectrum", "method": {"name": "r²SCAN+U (U = 1 eV on Cr), from the harmonic vibrations at Γ and the Born charges, with those charges from Berry phases, and with the electronic permittivity in PBEsol+U (U = 2.8 eV on Cr)", "program": "dft", "known_error": "In our tests of r²SCAN on 200 measured infrared and Raman lines of 41 crystals, half of the frequencies were within 1.6% and nine in ten within 7%, soft ones worst, but no intensity was compared with a measurement; none of those tests was on a magnet or was in r²SCAN+U."}, "notes": ["By symmetry, the optical modes are 10Ag + 5Bg, seen in Raman spectra alone; and 6Au + 12Bu, seen in infrared spectra alone.", "Only a few kinds of bond are examined in naming a mode's motion, so it may also stretch others.", "The lines are at their harmonic, transverse frequencies, and a negative one is imaginary. Stability away from Γ wasn't calculated. Intensities are areas, averaged over directions and for a mole of the formula as it's written. A relative one has the largest as 100, and is null where symmetry forbids the line. Brackets give the direction of the field that is absorbed. Only the main shares of the kinetic energy are given.", "HSE06, or a U, can also open a gap in a crystal that is really a metal, and an insulator's response then doesn't apply to it.", "The remaining notes are on the crystal's structure and ground state.", "r²SCAN can give a metal moments that are too large, or that the real one lacks, and can choose the wrong order."], "caution": "Some of these results are doubtful; see the notes after them.", "values": {"infrared_active_lines": 18, "strongest_line_cm-1": null}, "structure": {"cell": {"a": 12.795, "b": 3.982, "c": 11.932, "beta": 104.35}, "sites": [["Bi", "4i", 0.1202, 0, 0.4232], ["Bi", "4i", 0.3169, 0, 0.1583], ["Cr", "2a", 0, 0, 0], ["S", "2d", 0, 0.5, 0.5], ["S", "4i", 0.0323, 0, 0.8092], ["S", "4i", 0.2537, 0, 0.6394], ["S", "4i", 0.3548, 0, 0.9523]], "relaxed_in": "r²SCAN", "starting_structure": "a guess, made by putting other elements into another crystal's structure, and relaxing or resizing it with learned potentials"}, "ground_state": {"method": "r²SCAN", "program": "dft", "energy_above_hull_meV_per_atom": 55, "magnetic_order": "ferromagnetic", "kind_of_order_is_decided_in_this_method": false}, "notes_on_the_results": {"notes": ["In r²SCAN the gap is under 0.3 eV, so the crystal was relaxed again in r²SCAN+U, with a U of 1 eV on Cr. These results are for that crystal, and the structure that is given is the one from which it began. The new cell is 0.5% larger, and its gap on the k-mesh is 0.34 eV. HSE06 gave no electronic permittivity. The response to a field didn't converge with the k-points of our usual mesh, and no finer one was run. So PBEsol stood in for HSE06, with a U of 2.8 eV on Cr. In our tests PBEsol+U's value was 8 to 34% above HSE06's in seven magnets, and 81% in one with a narrow gap, so it doesn't compare well with another crystal's in HSE06. In PBEsol+U the least direct gap is only 0.23 eV, under our limit of 0.3 eV, below which the response to a field may not be converged. So the spectrum's numbers are only as calculated, and the instability is unsure too. None but the number of lines counts as a value.", "The Born charges, as means over directions and each element's atoms, are 5.27 for Bi, 2.01 for Cr and −3.30 for S. A line's dipole needn't follow from the mean Born charges, since their principal values run from 3.86 to 7.04 for Bi, from 0.98 to 3.20 for Cr and from −6.45 to −1.14 for S.", "An imaginary frequency means that in r²SCAN+U the crystal would distort along that vibration. Moving the atoms along the vibration at 23i cm⁻¹ would lower the space group to P-1.", "The highest longitudinal wave lies at 331 cm⁻¹.", "The crystal has no gap in r²SCAN, and a separate run found one of 0.76 eV in HSE06. Spin–orbit coupling, which is left out, may narrow or close this gap. In our tests on 266 insulators with bismuth, it took 0.45 eV off the gap in the median, and up to 1.7.", "The remaining notes are on the crystal's structure and ground state.", "The magnetic order is undecided, since the lowest states are too close to rank with confidence.", "The ground state's bands, in r²SCAN, touch or overlap only slightly, and that functional can close a real gap."]}, "run_times": {"this_property": ["r²SCAN+U single point, 4 runs (12 atoms, spin-polarised): from 12 s (25 k-points, light settings) to 18 s (36 k-points) on 4 vCPUs (Intel Xeon), summing to 59 s.", "r²SCAN+U single point, 2 runs (12 atoms, spin-polarised): 15 s (150 k-points) and 33 s (192 k-points) on 16 vCPUs (Intel Xeon).", "r²SCAN+U search for the lowest filling of the orbitals, 2 runs (12 atoms, 15 k-points, spin-polarised, light settings): 13 to 14 s each on 4 vCPUs (Intel Xeon).", "r²SCAN+U relaxation (12 atoms, 80 k-points, spin-polarised, 6 steps): 30 s on 16 vCPUs (Intel Xeon).", "r²SCAN+U single point with band energies, 3 runs (12 atoms, 150 k-points, spin-polarised): from 16 s (bands at 24 k-points) to 21 s (bands at 141 k-points) on 16 vCPUs, summing to 53 s.", "r²SCAN+U finite-difference Γ-point phonons with their ground state, 2 runs (12 atoms, spin-polarised): 10 min (150 k-points) and 24 min (540 k-points) on 16 vCPUs (Intel Xeon).", "r²SCAN+U single point with Berry-phase polarisation, 25 runs (12 atoms, 400 k-points, spin-polarised): 29 s to 2.8 min each on 16 vCPUs, summing to 37 min.", "HSE06 single point (12 atoms, 36 k-points, spin-polarised): 3.5 min on 16 vCPUs (Intel Xeon).", "HSE06 DFPT permittivity and Born charges with their ground state (12 atoms, 36 k-points, spin-polarised): 48 min on 32 vCPUs (Intel Xeon).", "PBEsol+U single point, 4 runs (12 atoms, spin-polarised): from 9 s (25 k-points, light settings) to 16 s (36 k-points) on 4 vCPUs (Intel Xeon), summing to 49 s.", "PBEsol+U single point (12 atoms, 150 k-points, spin-polarised): 18 s on 16 vCPUs (Intel Xeon).", "PBEsol+U search for the lowest filling of the orbitals, 2 runs (12 atoms, 15 k-points, spin-polarised, light settings): 8 to 11 s each on 4 vCPUs (Intel Xeon).", "PBEsol+U single point with band energies, 4 runs (12 atoms, 150 k-points, spin-polarised): from 13 s (bands at 25 k-points) to 21 s (bands at 141 k-points) on 16 vCPUs (Intel Xeon), summing to 69 s.", "PBEsol+U DFPT permittivity and Born charges with their ground state (12 atoms, 150 k-points, further k-points of its own for the field's response, spin-polarised): 5.5 min on 16 vCPUs (Intel Xeon).", "Together these used 48 vCPU-hours."]}}